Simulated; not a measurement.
{"formula": "Mg7Ag", "space_group": "I4/mmm", "property": "relaxed structure and formation energy", "method": {"name": "r²SCAN", "program": "dft", "known_error": "On alloys and other crystals with few anions or none in our tests, it missed measured formation enthalpies by 0.05 eV per atom and volumes by 1.5% on average. Its competing phases and elements may have used any of our builds. Put on one zero, their energies agreed within 0.13 meV per atom in nine of ten, but about one magnetic run in fifty ended in another state."}, "notes": ["A learned potential took the relaxation's first steps, and DFT finished it. No distortion of lower symmetry was looked for, except any that an order of spins or orbitals brings, so the crystal may be unstable against one.", "The hull is built from a list of measured and predicted phases of these elements, in the same method. Most of those were relaxed by a learned potential and then loosely by DFT, which in a few left the potential's cell as it was.", "In our tests the cohesive energies of 22 transition metals missed by 0.4 eV per atom on average, and a compound carries its elements' errors in proportion.", "The states at the Fermi level are averaged over about 0.1 eV.", "A label such as Mg1 counts that element's sites, in the structure's order.", "The formation energy is relative to hcp Mg and fcc Ag.", "Our list of phases has no other structure of this formula, so none was compared."], "structure": {"cell": {"a": 4.42, "c": 17.427}, "sites": [["Mg", "2a", 0, 0, 0], ["Mg", "4e", 0, 0, 0.2484], ["Mg", "8g", 0, 0.5, 0.1181], ["Ag", "2b", 0, 0, 0.5]], "relaxed_in": "r²SCAN", "before_relaxation": {"source": "a calculated one from the Alexandria database", "space_group": "I4/mmm", "cell": {"a": 4.352, "c": 18.271}, "sites": [["Mg", "2a", 0, 0, 0], ["Mg", "4e", 0, 0, 0.2483], ["Mg", "8g", 0, 0.5, 0.1191], ["Ag", "2b", 0, 0, 0.5]]}}, "values": {"formation_energy_eV_per_atom": -0.021, "energy_above_hull_meV_per_atom": 48, "cohesive_energy_eV_per_atom": 1.88, "band_gap_eV": 0.0, "states_at_fermi_level_per_eV_per_atom": 0.39, "unenhanced_sommerfeld_coefficient_mJ_per_K2_per_mol_of_atoms": 0.93, "density_g_per_cm3": 2.71, "volume_Å3_per_atom": 21.28, "magnetic_order": "none", "dimensions_of_bonding": 3, "is_polar": false, "nearest_neighbours_Å": {"Mg–Ag": 3.02, "Mg–Mg": 3.02}, "neighbours": {"Mg1": "8 Mg at 3.02 Å and 4 Ag at 3.13 Å [cuboctahedron]", "Mg2": "12 Mg (4 at 3.13, 4 at 3.17 and 4 at 3.21 Å) [cuboctahedron]", "Mg3": "10 Mg at 3.02 to 3.21 Å and 2 Ag at 3.02 Å [cuboctahedron]", "Ag": "12 Mg (8 at 3.02 and 4 at 3.13 Å) [cuboctahedron]"}, "lowest_mixture_of_other_formulas": [{"formula": "Mg26Ag7", "space_group": "Fm-3", "share_of_atoms": 0.589, "formation_energy_eV_per_atom": -0.117, "structure_is_from": "the Materials Project"}, {"formula": "Mg", "share_of_atoms": 0.411}], "energy_above_that_mixture_meV_per_atom": 48}, "notes_on_the_results": {"notes": ["The relaxed crystal is itself among the listed phases, one from Alexandria.", "No moments survive from a start with parallel spins."]}, "run_times": {"relaxation_and_ground_state": ["The learned potential PET-MAD, first guess at the structure, which DFT may not use (8 atoms): 10 s on 4 vCPUs (AMD EPYC).", "r²SCAN single point, 4 runs (8 atoms): from 7 s (243 k-points, light settings) to 12 s (512 k-points) on 4 vCPUs (AMD EPYC), summing to 39 s.", "r²SCAN relaxation (8 atoms, 243 k-points, 5 steps): 17 s on 4 vCPUs (AMD EPYC).", "r²SCAN relaxation (8 atoms, 512 k-points, 6 steps): 12 s on 16 vCPUs (AMD EPYC).", "r²SCAN single point with band energies (8 atoms, 243 k-points, bands at 127 k-points): 11 s on 4 vCPUs (AMD EPYC).", "Together these used 8.3 vCPU-minutes."]}}